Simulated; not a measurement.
{"formula": "K2SnCl4·H2O", "space_group": "Pnma", "property": "electric field gradients and quadrupole couplings", "method": {"name": "r²SCAN", "program": "dft", "known_error": "In our tests on 74 crystals, 83 quadrupole couplings of various elements lay typically 10% from the measured ones, and within 25% four times in five, though small ones can be far off."}, "notes": ["The gradients are for atoms at rest. Vzz is the tensor's principal value of largest size. A coupling is the size of eQVzz/h, for the isotope's tabulated quadrupole moment Q (Stone, IAEA, INDC(NDS)-0833, 2021). A site's number counts its element's sites in the structure's order.", "Spin–orbit coupling is left out, which can move the gradients at and beside Sn. In our tests it moved some heavy elements' by next to nothing, and Bi's in Bi₂Se₃ by over half.", "Our tests had no ²H. Where water or a CH₃, NH₃ or NH₄ group turns, a measured coupling is an average, and can be far smaller.", "The remaining notes are on the crystal's structure and ground state.", "The gap in r²SCAN is typically 20 to 30% too narrow, by our tests."], "values": {"sites": {"K": {"Vzz_1e21_V_per_m2": -1.31, "asymmetry": 0.45, "isotope": "39K", "quadrupole_coupling_size_MHz": 1.91, "highest_NQR_line_MHz": 0.988}, "Sn": {"Vzz_1e21_V_per_m2": -13.0, "asymmetry": 0.04}, "O": {"Vzz_1e21_V_per_m2": -15.1, "asymmetry": 0.79, "isotope": "17O", "quadrupole_coupling_size_MHz": 9.32, "highest_NQR_line_MHz": 2.55}, "H1": {"Vzz_1e21_V_per_m2": 4.12, "asymmetry": 0.12, "isotope": "2H", "quadrupole_coupling_size_MHz": 0.285, "highest_NQR_line_MHz": 0.222}, "H2": {"Vzz_1e21_V_per_m2": 3.84, "asymmetry": 0.13, "isotope": "2H", "quadrupole_coupling_size_MHz": 0.265, "highest_NQR_line_MHz": 0.207}, "Cl1": {"Vzz_1e21_V_per_m2": 3.03, "asymmetry": 0.27, "Vzz_axis": "along a (towards a neighbouring H)", "isotope": "35Cl", "quadrupole_coupling_size_MHz": 5.99, "highest_NQR_line_MHz": 3.03}, "Cl2": {"Vzz_1e21_V_per_m2": 8.06, "asymmetry": 0.15, "Vzz_axis": "towards a neighbouring Sn", "isotope": "35Cl", "quadrupole_coupling_size_MHz": 15.9, "highest_NQR_line_MHz": 7.99}, "Cl3": {"Vzz_1e21_V_per_m2": 9.08, "asymmetry": 0.16, "Vzz_axis": "towards a neighbouring Sn", "isotope": "35Cl", "quadrupole_coupling_size_MHz": 17.9, "highest_NQR_line_MHz": 9.01}}}, "structure": {"cell": {"a": 11.996, "b": 9.142, "c": 8.309}, "sites": [["K", "8d", 0.1856, 0.0189, 0.1411], ["Sn", "4c", 0.012, 0.25, 0.4923], ["O", "4c", 0.0434, 0.25, 0.0568], ["H", "4c", 0.0482, 0.25, 0.9405], ["H", "4c", 0.4639, 0.25, 0.4201], ["Cl", "4c", 0.27, 0.25, 0.4088], ["Cl", "4c", 0.3068, 0.25, 0.9024], ["Cl", "8d", 0.0564, 0.0544, 0.7062]], "relaxed_in": "r²SCAN", "starting_structure": "a measured one from the Crystallography Open Database"}, "ground_state": {"method": "r²SCAN", "program": "dft", "energy_above_hull_meV_per_atom": 0, "magnetic_order": "none"}, "notes_on_the_results": {"notes": ["By Löwdin's projections, Cl1's p orbital along the axis of Vzz holds 1.85 electrons, and the two across it 1.94 each on average; Cl2's p orbital along the axis of Vzz holds 1.73 electrons, and the two across it 1.93 each on average; Cl3's p orbital along the axis of Vzz holds 1.71 electrons, and the two across it 1.91 each on average. These counts move charge from anions to cations, so they compare only between sites with like neighbours, and to about 0.03 electron. In our tests such counts followed large changes of a gradient, but not always those of about 10%."]}, "run_times": {"this_property": ["r²SCAN single point with electric field gradients (40 atoms, 54 k-points): 17 s on 16 vCPUs (AMD EPYC).", "r²SCAN single point (40 atoms, 54 k-points): 29 s on 16 vCPUs (AMD EPYC).", "Together these used 12 vCPU-minutes."]}}